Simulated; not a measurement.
{"formula": "CsH", "space_group": "Fm-3m", "property": "the cohesive energy, and the share of it that comes from correlation", "method": {"name": "AFQMC on cohesion, starting from the crystal as relaxed in r²SCAN+rVV10", "program": "Our DFT code; VASP 6.6.1", "as_run": ["Our DFT code calculated the energy by auxiliary-field quantum Monte Carlo (AFQMC) for the structure that r²SCAN+rVV10 relaxed, in a supercell of 8 atoms at one k-point, with a basis made from PBEsol's orbitals. VASP carried it to the infinite crystal by the random-phase approximation (RPA) on Hartree–Fock orbitals."], "by_quantity": ["cohesive energy: AFQMC"], "in_general": "Auxiliary-field quantum Monte Carlo (AFQMC), without a constraint, in a supercell of up to 168 electrons, carried to the infinite crystal by Hartree–Fock and the random-phase approximation (RPA). It leaves out vibrations and spin–orbit coupling. Our DFT code does the random walk, with harder atomic datasets than a ground state's, at their own cutoff. VASP gives Hartree–Fock and the RPA. Our own scripts choose the supercells, extrapolate in the basis and the k-mesh, and add the parts.", "caveats": ["The error is judged from tests against measurements, the walk's noise and the supercell's shape."]}, "notes": ["Our DFT code calculated the energy by auxiliary-field quantum Monte Carlo (AFQMC) for the structure that r²SCAN+rVV10 relaxed, in a supercell of 8 atoms at one k-point, with a basis made from PBEsol's orbitals. VASP carried it to the infinite crystal by the random-phase approximation (RPA) on Hartree–Fock orbitals.", "The error is judged from tests against measurements, the walk's noise and the supercell's shape. Much of it cancels between two forms of one formula, whose corrections have differed by about 0.02 eV per atom in our runs. The walk had 130 orbitals, and was carried to a complete basis by walking with more for each electron in a cell of 2 atoms."], "caution": "Some of these results are doubtful; see the notes after them.", "values": {"cohesive_energy_by_AFQMC_in_eV_per_atom": 1.85, "correction_by_AFQMC_to_the_cohesive_energy_in_eV_per_atom": 0, "share_of_the_cohesive_energy_that_comes_from_correlation_in_%": 38}, "structure": {"cell": {"a": 6.285}, "sites": [["Cs", "4a", 0, 0, 0], ["H", "4b", 0.5, 0.5, 0.5]], "relaxed_in": "r²SCAN+rVV10", "starting_structure": "a measured one from the Crystallography Open Database"}, "notes_on_the_results": {"notes": ["Cohesive energy by AFQMC: 1.85 ± 0.06 eV per atom, from free atoms that are calculated in the same way, without zero-point motion.", "r²SCAN+rVV10 itself gives 1.85 eV per atom, so the correction by AFQMC is 0.00 ± 0.06.", "That correction is no more than its error, so it doesn't settle whether the two methods disagree.", "On the same structure, Hartree–Fock gives 1.15 eV per atom, and with the RPA's correlation on its orbitals it gives 1.69. The walk adds 0.16 to that, since the RPA overstates the free atoms' correlation more than the crystal's. So correlation gives 38 ± 2% of the cohesive energy."], "on_the_method": {"uncertainty_of_the_calculation": {"cohesive energy": "0.06 eV per atom"}}}, "run_times": {"this_calculation": ["Our DFT code, PBEsol ground state (2 atoms, 4×4×4 k-mesh): 2 s on 4 vCPUs (AMD EPYC).", "Our DFT code, free-projection AFQMC energy with its PBEsol orbitals, 4 runs (1 k-point): from 10 s (2 atoms, 10 correlated electrons, 33 orbitals, statistical error of 0.7 meV per atom) to 2.9 min (8 atoms, 40 correlated electrons, 130 orbitals, statistical error of 0.5 meV per atom) on 16 vCPUs, summing to 5.8 min."]}}